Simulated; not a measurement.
{"formula": "BaPdO3", "space_group": "R-3m", "property": "electric field gradients and quadrupole couplings", "method": {"name": "r²SCAN", "program": "dft", "known_error": "In our tests on 74 crystals, 83 quadrupole couplings of various elements lay typically 10% from the measured ones, and within 25% four times in five, though small ones can be far off."}, "notes": ["The gradients are for atoms at rest. Vzz is the tensor's principal value of largest size. A coupling is the size of eQVzz/h, for the isotope's tabulated quadrupole moment Q (Stone, IAEA, INDC(NDS)-0833, 2021). A site's number counts its element's sites in the structure's order."], "caution": "Some of these results are doubtful; see the notes after them.", "structure": {"cell": {"a": 5.758, "c": 22.634}, "sites": [["Ba", "3a", 0, 0, 0], ["Ba", "6c", 0, 0, 0.2289], ["Pd", "3b", 0, 0, 0.5], ["Pd", "6c", 0, 0, 0.3833], ["O", "9e", 0.5, 0, 0], ["O", "18h", 0.1511, 0.8489, 0.5592]], "relaxed_in": "r²SCAN", "starting_structure": "a calculated one from the Alexandria database"}, "values": {"sites": {"Ba1": {"Vzz_1e21_V_per_m2": 12.5, "asymmetry": 0.0, "isotope": "137Ba", "quadrupole_coupling_size_MHz": 71.5, "highest_NQR_line_MHz": 35.8}, "Ba2": {"Vzz_1e21_V_per_m2": 9.41, "asymmetry": 0.0, "isotope": "137Ba", "quadrupole_coupling_size_MHz": 53.7, "highest_NQR_line_MHz": 26.8}, "Pd1": {"Vzz_1e21_V_per_m2": null}, "Pd2": {"Vzz_1e21_V_per_m2": null}, "O1": {"Vzz_1e21_V_per_m2": 18.4, "asymmetry": 0.03, "Vzz_axis": "towards a neighbouring Pd", "isotope": "17O", "quadrupole_coupling_size_MHz": 11.4, "highest_NQR_line_MHz": 3.42}, "O2": {"Vzz_1e21_V_per_m2": -15.1, "asymmetry": 0.22, "Vzz_axis": "at right angles to c", "isotope": "17O", "quadrupole_coupling_size_MHz": 9.33, "highest_NQR_line_MHz": 2.77}}}, "ground_state": {"method": "r²SCAN", "program": "dft", "energy_above_hull_meV_per_atom": 57, "magnetic_order": "none"}, "notes_on_the_results": {"notes": ["In 10²¹ V/m², Vzz comes out as +2.34 (asymmetry 0.00) at Pd1 and +2.79 (asymmetry 0.00) at Pd2. That isn't given as a value, since it's what is left of large parts that cancel, on which our codes have disagreed.", "By Löwdin's projections, O1's p orbital along the axis of Vzz holds 1.38 electrons, and the two across it 1.81 each on average; O2's p orbital along the axis of Vzz holds 1.85 electrons, and the two across it 1.49 each on average. These counts move charge from anions to cations, so they compare only between sites with like neighbours, and to about 0.03 electron. In our tests such counts followed large changes of a gradient, but not always those of about 10%.", "The remaining notes are on the crystal's structure and ground state.", "The crystal lies 57 meV per atom above another structure of this formula, one built by analogy with a form of BaMnO₃, in space group P6_3cm.", "In our tests on compounds of Rh, Ir, Pd, Pt or Au with oxygen or a halogen, so narrow a gap in r²SCAN was typically 45 to 65% narrower than HSE06's, which may itself be too wide."]}, "run_times": {"this_property": ["r²SCAN single point with electric field gradients (15 atoms, 196 k-points): 17 s on 4 vCPUs (Intel Xeon).", "r²SCAN single point (15 atoms, 196 k-points): 26 s on 4 vCPUs (Intel Xeon).", "Together these used 2.9 vCPU-minutes."]}}